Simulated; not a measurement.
{"formula": "YCo4Al", "space_group": "F-43m", "property": "optical response and colour of a metal", "method": {"name": "r²SCAN", "program": "dft", "known_error": "In our tests on 21 metals, its reflectance near 633 nm missed the measured one by 4 percentage points in the median, but by 19 to 28 in copper, TiN and AuAl₂, and in an earlier test by 38 in VN."}, "notes": ["The spectrum is that of independent particles, without local fields or spin–orbit coupling. The free electrons' damping isn't calculated, but taken as 0.1 eV. The transitions between bands are smeared by 0.1 eV, and their lifetimes, which would smooth peaks and dips, are left out.", "A reflectance is a flat surface's at normal incidence, and the colour is that of its mirror reflection in daylight. They and ε are means over polarisations. The film is free-standing and has that mean ε, and the sunlight is AM1.5G. The sphere is far smaller than the wavelength, and a value for a range is a mean over photon energy.", "These are the figures of the magnetic order that is given, and can change much with that order. The plasma energy and colour can be far off if the moments are false.", "The lowest plasmon is taken as the first energy at which ε₁ rises through zero with an ε₂ under 2, or under 5 if that zero is sharp. The strongest peak of energy loss can lie far higher. Over 8 eV ε₁ often grazes zero, so the plasmon can be many eV wide, and another zero could have counted. Its energy hasn't been tested against measurement.", "The remaining notes are on the crystal's structure and ground state.", "r²SCAN puts the magnetic metals Cr, Fe and Co too low in energy beside many of their compounds, so one that has been made can seem unstable, most of all where that element is among its competing phases.", "r²SCAN can give a metal moments that are too large, or that the real one lacks, and can choose the wrong order."], "caution": "The crystal's structure or ground state is in some doubt; see the notes after the results.", "structure": {"cell": {"a": 6.942}, "sites": [["Y", "4a", 0, 0, 0], ["Co", "16e", 0.6247, 0.6247, 0.6247], ["Al", "4c", 0.25, 0.25, 0.25]], "relaxed_in": "r²SCAN", "starting_structure": "a calculated one from the Alexandria database"}, "values": {"unscreened_plasma_energy_of_free_electrons_eV": 3.28, "lowest_plasmon_eV": 15.38, "interband_onset_eV": null, "reflectance_percent": {"450 nm": 53, "550 nm": 59, "633 nm": 60, "650 nm": 60}, "permittivity_at_633_nm": {"ε1": -4.4, "ε2": 24}, "interband_ε2": {"0.5 eV": 112, "0.75 eV": 76, "1 eV": 33, "1.25 eV": 25, "1.5 eV": 23, "2 eV": 23, "3 eV": 12, "5 eV": 9.7}, "plasmonic_quality_−ε1/ε2_at_633_nm": 0.18, "colour_CIELAB": {"L*": 81, "a*": -1, "b*": 5, "C*": 5}, "sunlight_absorbed_by_an_opaque_piece_percent": 38, "daylight_through_a_10_nm_film_percent": 22, "absorption_of_a_small_sphere_in_water_um2_per_um3": {"400 to 700 nm": 16, "700 to 1350 nm": 5.2}, "mean_interband_ε2_from_800_to_2500_nm": 48}, "ground_state": {"method": "r²SCAN", "program": "dft", "energy_above_hull_meV_per_atom": 122, "magnetic_order": "ferromagnetic"}, "notes_on_the_results": {"notes": ["The mean ε₁ first rises through zero at 3.42 eV, but with an ε₂ of 11 that is too damped to count as a plasmon. The lowest zero that is sharp, or has little loss, is the plasmon at 15.38 eV.", "The mean ε₂ of the transitions between bands is already over 1 at 0.3 eV, the lowest energy that is looked at, so no onset is given. A clear window, in which it stays under 1 just above the plasmon, is looked for only where the plasmon lies under 5 eV.", "The absorption of a small sphere of it in water has no strong, clear peak between 0.5 and 5 eV, but rises to 55 μm² per μm³ by 5 eV. The sphere's plasmon needs ε₁ near −3.5 and a small ε₂.", "The remaining notes are on the crystal's structure and ground state.", "Another structure of this formula, one from the Materials Project in space group P-6m2, lies 45 meV per atom below the crystal."]}, "run_times": {"this_property": ["r²SCAN single point with independent-particle optics (6 atoms, 1,024 k-points, 97 bands, k·p interpolation between the k-points, spin-polarised): 2.3 min on 4 vCPUs (Intel Xeon)."]}}